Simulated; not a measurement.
{"formula": "Y6Cu2C", "space_group": "P2_1/c", "property": "electric field gradients and quadrupole couplings", "method": {"name": "r²SCAN", "program": "dft", "known_error": "In our tests on 74 crystals, none a known magnet or with a U, 83 quadrupole couplings lay typically 10% from the measured ones, but small ones can be far off, and in four salts with nearly degenerate d orbitals Fe's Mössbauer splittings were mostly 1.6 to 3 times too large."}, "notes": ["The gradients are for atoms at rest. Vzz is the tensor's principal value of largest size. A coupling is the size of eQVzz/h, for the isotope's tabulated quadrupole moment Q (Stone, IAEA, INDC(NDS)-0833, 2021). A site's number counts its element's sites in the structure's order.", "The gradients are those of the magnetic state, whose order, uneven filling of the orbitals or slight distortion can give a site a gradient or an asymmetry that the structure's symmetry forbids. Where it makes a site's atoms differ, the largest is given. An NQR line leaves out the hyperfine field of that order, which would split it."], "caution": "Some of these results are doubtful; see the notes after them.", "values": {"sites": {"Y1": {"Vzz_1e21_V_per_m2": -9.05, "asymmetry": 0.47}, "Y2": {"Vzz_1e21_V_per_m2": -9.45, "asymmetry": 0.69}, "Y3": {"Vzz_1e21_V_per_m2": -8.77, "asymmetry": 0.68}, "Cu": {"Vzz_1e21_V_per_m2": 2.08, "asymmetry": 0.42, "Vzz_axis": "at 64° to its shortest bond (to Y)", "isotope": "63Cu", "quadrupole_coupling_size_MHz": 11.1, "highest_NQR_line_MHz": 5.69}, "C": {"Vzz_1e21_V_per_m2": 0.18, "asymmetry": 0.35}}}, "structure": {"cell": {"a": 6.541, "b": 6.958, "c": 11.645, "beta": 123.11}, "sites": [["Y", "4e", 0.1186, 0.0301, 0.239], ["Y", "4e", 0.2461, 0.7066, 0.0605], ["Y", "4e", 0.3576, 0.1934, 0.0588], ["Cu", "4e", 0.2903, 0.0762, 0.7524], ["C", "2a", 0, 0, 0]], "relaxed_in": "r²SCAN", "starting_structure": "a guess, made by putting other elements into a known structure and scaling its cell"}, "ground_state": {"method": "r²SCAN", "program": "dft", "energy_above_hull_meV_per_atom": 19, "magnetic_order": "ferromagnetic", "kind_of_order_is_decided_in_this_method": false}, "notes_on_the_results": {"notes": ["By Löwdin's projections, Cu's d orbitals hold 9.68 electrons, and dxy + dx²−y² − (dxz + dyz)/2 − dz² is 0.00, with z along the axis of Vzz. These counts move charge from anions to cations, so they compare only between sites with like neighbours, and to about 0.03 electron. A positive imbalance makes Vzz more positive, but uneven p orbitals, which aren't counted, often outweigh it.", "At Y1, Y2, Y3 and C, a coarser mesh of k-points may change the gradient by up to a quarter, or by 0.04 × 10²¹ V/m² where it is small.", "The remaining notes are on the crystal's structure and ground state.", "DFT often gives a metal weak moments that the real one lacks, so this one's may not be real."]}, "run_times": {"this_property": ["r²SCAN single point with electric field gradients, 2 runs (18 atoms, spin-polarised): 1.8 min (216 k-points) and 3.2 min (420 k-points) on 16 vCPUs.", "r²SCAN single point (18 atoms, 216 k-points, spin-polarised): 68 s on 16 vCPUs (AMD EPYC).", "Together these used 98 vCPU-minutes."]}}